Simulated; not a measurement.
{"formula": "Cs6Br2Cl3F", "space_group": "C2/m", "property": "electric field gradients and quadrupole couplings", "method": {"name": "r²SCAN+rVV10", "program": "dft", "known_error": "In our tests on 74 crystals, 83 quadrupole couplings of various elements lay typically 10% from the measured ones, and within 25% four times in five, though small ones can be far off."}, "notes": ["The gradients are for atoms at rest. Vzz is the tensor's principal value of largest size. A coupling is the size of eQVzz/h, for the isotope's tabulated quadrupole moment Q (Stone, IAEA, INDC(NDS)-0833, 2021). A site's number counts its element's sites in the structure's order.", "The remaining notes are on the crystal's structure and ground state.", "The gap of a halide in r²SCAN+rVV10 is typically 25 to 35% too narrow, by our tests."], "values": {"sites": {"Cs1": {"Vzz_1e21_V_per_m2": 2.64, "asymmetry": 0.63, "isotope": "133Cs", "quadrupole_coupling_size_MHz": 0.219, "highest_NQR_line_MHz": 0.045}, "Cs2": {"Vzz_1e21_V_per_m2": -2.01, "asymmetry": 0.66, "isotope": "133Cs", "quadrupole_coupling_size_MHz": 0.167, "highest_NQR_line_MHz": 0.034}, "Cs3": {"Vzz_1e21_V_per_m2": -3.48, "asymmetry": 0.21, "isotope": "133Cs", "quadrupole_coupling_size_MHz": 0.289, "highest_NQR_line_MHz": 0.062}, "Br": {"Vzz_1e21_V_per_m2": 0.76, "asymmetry": 0.2, "isotope": "79Br", "quadrupole_coupling_size_MHz": 5.71, "highest_NQR_line_MHz": 2.87}, "Cl1": {"Vzz_1e21_V_per_m2": -1.46, "asymmetry": 0.73, "Vzz_axis": "towards a neighbouring Cs", "isotope": "35Cl", "quadrupole_coupling_size_MHz": 2.89, "highest_NQR_line_MHz": 1.57}, "Cl2": {"Vzz_1e21_V_per_m2": 0.74, "asymmetry": 0.08, "Vzz_axis": "along a (towards a neighbouring Cs)", "isotope": "35Cl", "quadrupole_coupling_size_MHz": 1.47, "highest_NQR_line_MHz": 0.734}, "F": {"Vzz_1e21_V_per_m2": -0.67, "asymmetry": 0.56}}}, "structure": {"cell": {"a": 21.094, "b": 4.855, "c": 9.777, "beta": 103.21}, "sites": [["Cs", "4i", 0.1517, 0, 0.5686], ["Cs", "4i", 0.1649, 0, 0.0964], ["Cs", "4i", 0.494, 0, 0.7198], ["Br", "4i", 0.3369, 0, 0.1671], ["Cl", "2a", 0, 0, 0], ["Cl", "4i", 0.3265, 0, 0.6567], ["F", "2c", 0, 0, 0.5]], "relaxed_in": "r²SCAN+rVV10", "starting_structure": "a calculated one from the Alexandria database"}, "ground_state": {"method": "r²SCAN+rVV10", "program": "dft", "energy_above_hull_meV_per_atom": 73, "magnetic_order": "none"}, "notes_on_the_results": {"notes": ["By Löwdin's projections, Cl1's p orbital along the axis of Vzz holds 1.84 electrons, and the two across it 1.84 each on average; Cl2's p orbital along the axis of Vzz holds 1.83 electrons, and the two across it 1.83 each on average. These counts move charge from anions to cations, so they compare only between sites with like neighbours, and to about 0.03 electron. In our tests an imbalance of under 0.2 electron followed the gradient poorly."]}, "run_times": {"this_property": ["r²SCAN+rVV10 single point with electric field gradients (12 atoms, 96 k-points): 16 s on 16 vCPUs (Intel Xeon).", "r²SCAN+rVV10 single point (12 atoms, 96 k-points): 27 s on 16 vCPUs (Intel Xeon).", "Together these used 11 vCPU-minutes."]}}